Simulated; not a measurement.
{"formula": "AuSnIrS3", "space_group": "Cmcm", "property": "optical response and colour of a metal", "method": {"name": "r²SCAN", "program": "dft", "known_error": "In our tests on 21 metals, its reflectance near 633 nm missed the measured one by 4 percentage points in the median, but by 19 to 28 in copper, TiN and AuAl₂, and in an earlier test by 38 in VN."}, "notes": ["The spectrum is that of independent particles, without local fields or spin–orbit coupling. The free electrons' damping isn't calculated, but taken as 0.1 eV. The transitions between bands are smeared by 0.1 eV, and their lifetimes, which would smooth peaks and dips, are left out.", "A reflectance is a flat surface's at normal incidence, and the colour is that of its mirror reflection in daylight. They and ε are means over polarisations. The film is free-standing and has that mean ε, and the sunlight is AM1.5G. The sphere is far smaller than the wavelength, and a value for a range is a mean over photon energy."], "caution": "Some of these results are doubtful; see the notes after them.", "values": {"unscreened_plasma_energy_of_free_electrons_eV": null, "polarisation_of_plasmon_and_onset": "none, as they are those of the mean ε", "lowest_plasmon_eV": null, "interband_onset_eV": null, "reflectance_percent": {"450 nm": 42, "550 nm": 40, "633 nm": 39, "650 nm": 38}, "permittivity_at_633_nm": {"ε1": 14, "ε2": 9.5}, "interband_ε2": {"0.5 eV": 16, "0.75 eV": 6.2, "1 eV": 5.0, "1.25 eV": 6.4, "1.5 eV": 7.2, "2 eV": 10, "3 eV": 11, "5 eV": 8.7}, "colour_CIELAB": {"L*": 70, "a*": 0, "b*": -1, "C*": 1}, "sunlight_absorbed_by_an_opaque_piece_percent": 61, "daylight_through_a_10_nm_film_percent": 33, "width_of_hyperbolic_range_eV": 0.0, "absorption_of_a_small_sphere_in_water_um2_per_um3": {"400 to 700 nm": 10, "700 to 1350 nm": 3.7}, "mean_interband_ε2_from_800_to_2500_nm": 7.2}, "structure": {"cell": {"a": 3.599, "b": 15.269, "c": 8.995}, "sites": [["Au", "4c", 0, 0.302, 0.25], ["Sn", "4c", 0, 0.6681, 0.25], ["Ir", "4a", 0, 0, 0], ["S", "4c", 0, 0.045, 0.25], ["S", "8f", 0, 0.3985, 0.0276]], "relaxed_in": "r²SCAN", "starting_structure": "a calculated one from the Open Quantum Materials Database"}, "ground_state": {"method": "r²SCAN", "program": "dft", "energy_above_hull_meV_per_atom": 84, "magnetic_order": "none"}, "notes_on_the_results": {"notes": ["In this method it is a semimetal, whose few free carriers depend on how the Fermi level is smeared. Their plasma energy comes out about 1.5 eV (2.0 along a, 1.1 along b and 1.0 along c), which is too rough to count as a value, and the plasmon gets none either.", "Up to 8 eV, the mean ε₂ of the transitions between bands has a local peak of 14 at 2.7 eV. It is already over 1 at 0.3 eV, the lowest energy that is looked at, so no onset is given.", "At 633 nm, by axis, ε is 9.9 + 7.0i along a, 12 + 12i along b and 21 + 10i along c. Depending on the polarisation, it reflects 33% along a, 40% along b and 44% along c, a contrast of 11 points.", "The absorption of a small sphere of it in water has no strong, clear peak between 0.5 and 5 eV, but rises to 47 μm² per μm³ by 5 eV. The sphere's plasmon needs ε₁ near −3.5 and a small ε₂.", "From 5.56 eV to 6.88 eV, ε₁ is negative for one polarisation and positive for another, and that is the widest of several such stretches. But to count as hyperbolic it has to be larger in size than ε₂ in both, and no such range is 0.05 eV wide. Within that stretch it comes nearest at 6.36 eV, where ε is 1.4 + 7.0i along a, −1.3 + 6.7i along b and −0.83 + 6.4i along c."]}, "run_times": {"this_property": ["r²SCAN single point with independent-particle optics (12 atoms, 270 k-points, 151 bands, k·p interpolation between the k-points): 3.1 min on 4 vCPUs (AMD EPYC)."]}}